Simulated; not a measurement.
{"formula": "NdPdAs", "space_group": "P6_3/mmc", "property": "Seebeck coefficient against doping and temperature", "of": {"carriers": "electrons"}, "method": {"name": "Boltzmann equation at a constant relaxation time, on HSE06's bands without spin–orbit coupling, as our own script fitted them to its levels and r²SCAN's", "program": "Our DFT code and BoltzTraP2 26.3.1", "known_error": "In our tests on five undoped semimetals at 300 K, it had the wrong sign in two, and missed the measured coefficients by 8 to 79 μV/K, while it gave another, Fe₂VAl, a false gap of about 1 eV. In later tests with our DFT code on ScAs and WSi₂, whose bands overlap by over 1 eV, it had the right signs, and missed their small coefficients by up to 7 μV/K. Our only test on a doped crystal whose bands overlap by over 0.1 eV in r²SCAN was Cu₃SbSe₄, which is really a semiconductor, and there it missed measured coefficients by up to 370 μV/K. Those tests were with spin–orbit coupling."}, "notes": ["Each mass is that of one parabolic band with as many electrons and the same conductivity or Seebeck coefficient. Those are of the electrons alone, and count the undoped crystal's own among them.", "The values without an axis are for grains of all orientations side by side.", "While one sign of carrier conducts, the coefficient depends on how the relaxation time changes with energy, and not on its length. The second set of values has scattering in proportion to the density of states, which in doped crystals missed measurements by more, nearly always falling short, and sometimes had the wrong sign. Among undoped semimetals it had the measured sign in CoSi, NbP, NbAs, TaAs and ScAs, but on r²SCAN's bands not in Fe₂VAl.", "Doping only moves the Fermi level in the static crystal's bands, which is crude at 10²¹ per cm³. Phonon drag and polarons are left out, and whether the crystal can be so doped or so heated isn't calculated.", "The remaining notes are on the crystal's structure and ground state.", "Nd is calculated as trivalent, with its 4f electrons held in the core, so their moment and levels are left out. Its PAW file is pslibrary's, regenerated with an added f projector that was set by agreement with VASP."], "caution": "Some of these results are doubtful; see the notes after them.", "values": {"net_doping_per_cm3": [1e+18, 1e+19, 1e+20, 1e+21], "seebeck_coefficient_microvolt_per_K": {"300 K": [-12, -12, -14, -24], "600 K": [-14, -14, -18, -42], "900 K": [-12, -13, -17, -47]}, "seebeck_coefficient_with_scattering_by_density_of_states_microvolt_per_K": {"300 K": [112, 112, 106, 45], "600 K": [110, 111, 116, 129], "900 K": [87, 87, 92, 124]}, "seebeck_coefficient_by_axis_microvolt_per_K": {"a": {"300 K": [-4, -4, -5, -9], "600 K": [1, 1, -1, -18], "900 K": [7, 7, 4, -19]}, "c": {"300 K": [-59, -60, -64, -72], "600 K": [-97, -97, -103, -118], "900 K": [-115, -116, -121, -139]}}, "conductivity_over_relaxation_time_1e18_per_ohm_m_s": {"300 K": [71, 71, 72, 85], "600 K": [76, 76, 77, 88], "900 K": [84, 84, 84, 93]}, "conductivity_over_relaxation_time_by_axis_1e18_per_ohm_m_s": {"a": {"300 K": [91, 91, 92, 98], "600 K": [96, 96, 96, 100], "900 K": [110, 110, 110, 110]}, "c": {"300 K": [30, 31, 33, 59], "600 K": [35, 36, 38, 63], "900 K": [40, 40, 42, 66]}}, "undoped_seebeck_coefficient_microvolt_per_K": {"300 K": -12, "600 K": -14, "900 K": -12}, "undoped_seebeck_coefficient_with_scattering_by_density_of_states_microvolt_per_K": {"300 K": 112, "600 K": 110, "900 K": 87}, "undoped_seebeck_coefficient_by_axis_microvolt_per_K": {"a": {"300 K": -4, "600 K": 1, "900 K": 7}, "c": {"300 K": -59, "600 K": -97, "900 K": -115}}, "undoped_conductivity_over_relaxation_time_1e18_per_ohm_m_s": {"300 K": 71, "600 K": 76, "900 K": 84}, "undoped_conductivity_over_relaxation_time_by_axis_1e18_per_ohm_m_s": {"a": {"300 K": 91, "600 K": 96, "900 K": 110}, "c": {"300 K": 30, "600 K": 35, "900 K": 40}}, "undoped_carriers_of_each_sign_per_cm3": {"300 K": 4.7e+20, "600 K": 5.3e+20, "900 K": 6.1e+20}, "fermi_level_above_the_conduction_band_bottom_eV": {"300 K": [0.06, 0.06, 0.07, 0.13], "600 K": [0.03, 0.03, 0.04, 0.11], "900 K": [-0.01, -0.01, 0.0, 0.08]}, "conductivity_mass_in_electron_masses": {"300 K": [0.79, 0.79, 0.8, 0.88], "600 K": [0.88, 0.88, 0.88, 0.94], "900 K": [0.96, 0.96, 0.96, 1.0]}, "seebeck_mass_in_electron_masses": {"300 K": [3.0, 3.0, 3.0, 3.2], "600 K": [3.3, 3.3, 3.3, 3.5], "900 K": [3.5, 3.5, 3.5, 3.6]}, "highest_power_factor_over_relaxation_time_1e10_W_per_m_K2_s": {"300 K": 4.9, "600 K": 15, "900 K": 21}, "doping_at_that_power_factor_per_cm3": {"300 K": 1e+21, "600 K": 1e+21, "900 K": 1e+21}, "seebeck_coefficient_at_that_power_factor_microvolt_per_K": {"300 K": -24, "600 K": -42, "900 K": -47}, "overlap_of_these_bands_eV": 1.05}, "structure": {"cell": {"a": 4.352, "c": 7.854}, "sites": [["Nd", "2a", 0, 0, 0], ["Pd", "2c", "1/3", "2/3", 0.25], ["As", "2d", "1/3", "2/3", 0.75]], "relaxed_in": "r²SCAN", "starting_structure": "a calculated one from the Materials Project"}, "ground_state": {"method": "r²SCAN", "program": "our DFT code", "energy_above_hull_meV_per_atom": 0, "magnetic_order_without_4f_moments": "none"}, "notes_on_the_results": {"notes": ["The bands are r²SCAN's, corrected by a fit to HSE06's own levels at 78 k-points. Near the edges the fit misses a point that is left out of it by about 5 meV, on average.", "The bands have an overlap of 1.05 eV, against an overlap of 1.17 eV in r²SCAN. A narrow gap or an overlap can change much with the method, and these results with it. The 4f electrons of Nd are held in the core. That leaves out their moments, which would scatter the carriers, and their levels, which may lie in the gap and trap them.", "Within 0.3 eV of their bottom, the conduction bands have minima at M (3 valleys) and at a point near k = (0.06, 0.06, 0) (one valley, 0.28 eV higher). Here k is in the reciprocal axes of the conventional cell. Valleys with a barrier of under 15 meV between them count as one.", "These bands leave out spin–orbit coupling, which our DFT code can't give with the PAW files that we made to hold 4f in the core. It would change the coefficient wherever it splits or moves a band's edge. In VASP's r²SCAN, the bands have an overlap of 1.14 eV with it, and an overlap of 1.15 eV without.", "BoltzTraP2 interpolated the bands from 713 k-points that symmetry leaves distinct, and misses further points in and around the overlap by about 3 meV.", "If the real crystal has a gap, even HSE06 may leave it too narrow or closed, since the structure was relaxed without one, which can move the bonds that set it.", "The undoped crystal's own electrons and holes change the coefficient by 10 μV/K or more up to 10²¹ per cm³ at 300 K, up to 10²¹ at 600 K and up to 10²¹ at 900 K, and the second set's often at heavier doping and lower temperature too. Those values hang on the overlap, and on giving electrons and holes the same relaxation time.", "The undoped values hang on the overlap, and the coefficient above all on the assumption that electrons and holes have the same relaxation time. At 300, 600 and 900 K the two sets disagree even in its sign, so the bands alone don't settle it.", "The highest power factor is sought among the dopings of 10¹⁷ to 10²¹ per cm³ that give the coefficient the carriers' own sign, and leave the Fermi level within 0.5 eV of the overlap. At 300, 600 and 900 K it is still rising at one of those limits. At 300, 600 and 900 K its coefficient is under 100 μV/K in size, so the carriers' own conduction of heat would leave a poor thermoelectric.", "The remaining notes are on the crystal's structure and ground state.", "The crystal's relaxation began in space group P6_3mc with 6 atoms in the primitive cell, and ended within 0.03 Å of the higher symmetry of space group P6_3/mmc."]}, "run_times": {"this_property": ["Our DFT code, r²SCAN single point with band energies, 8 runs (6 atoms, 600 k-points): from 13 s (bands at 4 k-points) to 32 s (bands at 247 k-points) on 4 vCPUs (Intel Xeon), summing to 2.6 min.", "Gaussian-process model of a hybrid's correction to the bands, 4 runs: 2 s each on 4 vCPUs, summing to 8 s.", "Our DFT code, HSE06 single point with band energies, 3 runs (6 atoms, 75 k-points, light settings): from 2.1 min (bands at 20 k-points) to 2.8 min (bands at 28 k-points) on 16 vCPUs (AMD EPYC), summing to 7.2 min.", "BoltzTraP2, band interpolation and Boltzmann transport (6 atoms, 11 bands, 713 irreducible k-points): 35 s on 4 vCPUs (Intel Xeon).", "BoltzTraP2, band interpolation and search for valleys (6 atoms, 11 bands, 713 irreducible k-points): 29 s on 4 vCPUs (Intel Xeon).", "Together these used 2.2 vCPU-hours."]}}